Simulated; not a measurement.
{"title": "H₂O breaking the Si–Si back bond of (*Si)(*SiH)₂SiF, on Si(110), with one H on each top Si atom", "sort": "cleavage of a back bond", "process": "chemical etching, by neutral molecules or atoms in a vacuum, with no ions, light or solvent", "equation": "(*Si)(*SiH)₂SiF + H₂O(g) → (*SiH)₂SiF(OH) + *SiH", "notation": "A star marks an atom that is bound to the rest of the solid, a dot a dangling bond, and (g) one molecule or atom in the gas.", "surface": "Si(110), with one H on each top Si atom. On the reacting Si atom, F took the place of H.", "molecules": ["H₂O, water"], "series": [{"series": "A molecule breaks one of a surface atom's bonds (the proton's relay: none; the surface: Si(110), with one H on each top Si atom; the site: 1; the bond: to *Si (a back bond); the atom's end groups: F; the atom's bonds to the solid: 3)", "what_changes": "the etchant", "here": "H₂O"}, {"series": "A molecule breaks one of a surface atom's bonds (the etchant: H₂O; the proton's relay: none; the surface: Si(110), with one H on each top Si atom; the site: 1; the atom's end groups: F; the atom's bonds to the solid: 3; the kind of bond: one to the solid)", "what_changes": "the bond", "here": "to *Si (a back bond)"}, {"series": "A molecule breaks one of a surface atom's bonds (the etchant: H₂O; the proton's relay: none; the surface: Si(110), with one H on each top Si atom; the site: 1; the bond: to *Si (a back bond); the atom's bonds to the solid: 3)", "what_changes": "the atom's end groups", "here": "F"}, {"series": "A molecule breaks one of a surface atom's bonds (the etchant: H₂O; the proton's relay: none; the atom's end groups: F; the atom's bonds to the solid: 3; the kind of bond: one to the solid)", "what_changes": "the surface and its site, and where an atom has unlike bonds the one that breaks", "here": "Si(110), with one H on each top Si atom; site 1; (*Si)(*SiH)₂SiF; bond to *Si (a back bond)"}, {"series": "A molecule breaks one of a surface atom's bonds (the etchant: H₂O; the proton's relay: none; the surface: Si(110), with one H on each top Si atom; the site: 1; the atom's end groups at first: F; the kind of bond: one to the solid; the earlier steps' gas: HF)", "what_changes": "the number of earlier steps on that atom, and where an atom has unlike bonds the one that breaks", "here": "0, (*Si)(*SiH)₂SiF, bond to *Si (a back bond)"}], "method": {"slab": "The slab was cut from the bulk crystal, with 5 atomic layers and an H-capped back. The lowest layer and its H are held. For this record DFT relaxed all but the 24 held atoms of the slab's 84 (Si₆₀H₂₃F), in a periodic cell of 11.53 by 10.87 Å at 90° (1.25 nm²) that is 27.5 Å high. The cell's sides and the held atoms' places were set beforehand, with our DFT code, another plane-wave PAW code.", "dft": "Plane-wave PAW DFT in VASP 6.6.1, with a cutoff of 500 eV, a 2×2 mesh of k-points shifted from Γ by 0.5 and 0.5 of a step, Gaussian smearing of 0.01 eV and a dipole correction. Each gas is one molecule in a box, at the same cutoff. The PAW datasets are VASP's F_GW_new, H_GW, O_GW_new and Si, whose projectors are applied in real space on slabs. Structures were converged on r²SCAN+rVV10's own forces, to 0.03 eV/Å unless a doubt says otherwise, by our optimiser, in which a learned potential only chooses the next point. Each energy is then a single point from a fresh start, with its total moment held at a whole number. Where a closed shell on a slab had orbitals that polarise easily, or a narrow gap, a start with opposed moments was tried too, and a triplet if that won, if the gap was narrow or, in r²SCAN+rVV10, if one atom had filled and empty levels close together. A molecule with a small gap was tried at other total moments. Other methods began from r²SCAN+rVV10's moments, and on a slab kept an open shell's total. The lowest state is given, and that search can miss a lower one. The values in HSE06-D3(BJ), rev-vdW-DF2 and RPBE are such single points on r²SCAN+rVV10's structures, and not those methods' own minima or saddles. RPBE has no dispersion term, so can put a state that dispersion binds, as it does a large adsorbed molecule, far too high. Short launches in RPBE start each run, seed its spins, and print the charges of r²SCAN+rVV10's orbitals, which they then hold still. Their energies and forces, of which VASP can warn, aren't used. HSE06's exact exchange is on VASP's coarser grid (PRECFOCK = Fast), which by an estimate puts about 1% of such cases off by 0.02 to 0.05 eV, or over 10% of a small value.", "search": "Paths were searched with the potential PET-MAD (PET-MAD-S 1.6, learned from r²SCAN without spin), with D3(BJ) added. From 1 choice of reacting atoms it relaxed 111 poses with the bonds half made, tried to climb from 16 of them to saddles, and drove the bonds from 10 other starts, and found 23 paths, repeats included. 3 of the lowest paths were then tried in DFT. The record gives one that runs downhill from the gas if there is one, and otherwise the lowest, preferring those without side reactions. Each saddle has a negative curvature in DFT, and was followed down on both sides. A lower path, or another reaction altogether, may exist. Any barrier between the gas and the path's start wasn't searched for in DFT. Beside those counts, a second search from 33 new starts, with another learned potential, offered DFT one further path. The lowest product was also sought by a second search, from new starts.", "clusters": "A value “on a cluster” is the slab's in HSE06-D3(BJ), plus the named method's less HSE06-D3(BJ)'s on H17FOSi7, which is cut from each structure around the reacting atoms, with H on its 13 cut bonds. A gas is its own cluster. Those runs are PySCF's, all-electron and scalar-relativistic (X2C), with density fitting and no counterpoise correction. The functionals are in x2c-TZVPPall with added diffuse functions, and the VV10 and rVV10 terms are evaluated on densities that were converged without them. CCSD(T) is on restricted Hartree–Fock orbitals in x2c-TZVPPall, with a frozen core, and without the empty natural orbitals that MP2 and HSE06 hardly fill. MP2 adds those orbitals and the step to x2c-QZVPPall with diffuse functions, without extrapolating. Whatever the cluster leaves out, such as most of a molecule's binding by dispersion, stays the hybrid's. As a test of the cut, the change from r²SCAN+rVV10 to HSE06-D3(BJ) in the barrier differs by 0.08 eV between cluster and slab, or 6% of that value. In six steps of deposition, ωB97M-V's values on a cluster lay a mean 0.07 eV (6%) from its values on the whole slab in our DFT code, mostly binding more, and 0.19 eV (25%) for one adsorption.", "zero_point_terms": "They are harmonic, from the vibrations of 13 atoms at and around the reacting bonds, with all the others held. DFT's are from central differences of 0.03 Å, which soften the turning of an X–H, so that a free H₂'s or HF's reads up to about 200i cm⁻¹. "}, "known_errors": ["Where 17 saddles from the same search were set against experiments, mostly for small molecules on silicon and metals, r²SCAN+rVV10's energy from the gas was off by 0.38 eV on average (70% of their mean size), and too low in 16. Against seven measured activation energies of eliminations from silanes, halodisilanes and germanes in the gas, r²SCAN+rVV10 with zero-point terms was off by 0.18 eV on average (8%), and missed our mark on the changes between like reactions (0.28 eV off, or about 100% of their mean size). On those molecules ωB97M-V (7%) and CCSD(T) (5%) met our marks. The highest step of one atom's removal didn't predict the measured activation energies of eight whole etches of Si and SiO₂, and missed our mark. Three of those, all by halogens or their atoms, had a stage for which no path to a stable product was found, and the other five were off by 0.8 eV on average (about 80%). These checks, and any counts of repeated searches, are from calculations in our DFT code, another code. The quickest 26 of 28 steps that were searched afresh in both codes had the same sort of outcome, though in one a search found only a part of the path. Their r²SCAN+rVV10 barriers and other energies differed by a mean 0.018 eV (under 2%), and by at most 0.05 eV but for two reaction energies (0.13 and 0.28 eV), whose searches probably found different products. The other 2 weren't compared.", "In a random 44 steps with a whole barrier, a harder search from another seed moved that by a mean 0.04 eV (3%), and lowered no highest saddle by over 0.05 eV, but in two it found only a barrier 0.3 or 0.5 eV (5 or 48%) higher. Of eight with a partial or stray path, it lowered one by 1.05 eV (75% of those barriers' mean). Of 11 with no barrier, it gave a saddle in one. ", "Energies are electronic ones, extrapolated to no smearing, with no zero-point, thermal or entropy terms and no spin–orbit coupling. They hold for this slab and coverage, and the slab's size wasn't varied for this case."], "doubts": ["Some of these results are doubtful; see the notes after them."], "reacting_bonds": {"mechanism_searched": "The reacting Si atom gains OH, and the Si atom from which it parts gains H.", "site_and_mechanism": "directly", "bonds_to_form": ["Si49–O85", "Si46–H86"], "bonds_to_break": ["O85–H86", "Si49–Si46"]}, "outcome": "One saddle was found on the path.", "values": [{"quantity": "barrier", "definition": "The energy of the saddle less that of the path's start.", "eV": {"r²SCAN+rVV10": 1.27, "CCSD(T) on a cluster": 1.42, "HSE06-D3(BJ)": 1.27, "rev-vdW-DF2": 1.24, "RPBE": 1.47, "ωB97M-V on a cluster": 1.29}, "agreement": "The slab's 3 methods with dispersion span 0.03 eV, or 2% of r²SCAN+rVV10's value.", "zero_point_term_to_add_eV": {"r²SCAN+rVV10": -0.01}}, {"quantity": "saddle's energy from the gas", "definition": "The energy of the saddle less that of the reactants apart. It's negative where the saddle lies below the gas's level.", "eV": {"r²SCAN+rVV10": 1.03, "CCSD(T) on a cluster": 1.22, "HSE06-D3(BJ)": 1.06, "rev-vdW-DF2": 1.02, "RPBE": 1.48, "ωB97M-V on a cluster": 1.09}, "agreement": "The slab's 3 methods with dispersion agree on the sign, and span 0.04 eV, or 4% of r²SCAN+rVV10's value. RPBE, without dispersion, has the same sign as r²SCAN+rVV10.", "zero_point_term_to_add_eV": {"r²SCAN+rVV10": 0.04}}, {"quantity": "reverse barrier", "definition": "The energy of the saddle less that of the path's end.", "eV": {"r²SCAN+rVV10": 1.62, "CCSD(T) on a cluster": 1.75, "HSE06-D3(BJ)": 1.46, "rev-vdW-DF2": 1.52, "RPBE": 1.65, "ωB97M-V on a cluster": 1.7}, "agreement": "The slab's 3 methods with dispersion span 0.16 eV, or 10% of r²SCAN+rVV10's value.", "zero_point_term_to_add_eV": {"r²SCAN+rVV10": 0.04}}, {"quantity": "adsorption energy", "definition": "The energy of the path's start less that of the reactants apart. It's negative where the gas binds, before it reacts. Only places near the reacting sites were searched.", "eV": {"r²SCAN+rVV10": -0.24, "CCSD(T) on a cluster": -0.2, "HSE06-D3(BJ)": -0.21, "rev-vdW-DF2": -0.22, "RPBE": 0.0, "ωB97M-V on a cluster": -0.2}, "agreement": "The slab's 3 methods with dispersion agree on the sign, and span 0.03 eV, or 12% of r²SCAN+rVV10's value.", "zero_point_term_to_add_eV": {"r²SCAN+rVV10": 0.05}}, {"quantity": "reaction energy", "definition": "The energy of the path's end less that of the reactants apart. It's negative where the step releases energy. The product is the minimum in which this path ends, and may not be the lowest.", "eV": {"r²SCAN+rVV10": -0.59, "CCSD(T) on a cluster": -0.53, "HSE06-D3(BJ)": -0.4, "rev-vdW-DF2": -0.5, "RPBE": -0.17, "ωB97M-V on a cluster": -0.61}, "agreement": "The slab's 3 methods with dispersion agree on the sign, and span 0.19 eV, or 32% of r²SCAN+rVV10's value. RPBE, without dispersion, has the same sign as r²SCAN+rVV10.", "zero_point_term_to_add_eV": {"r²SCAN+rVV10": 0.0}}], "rate_constants": {"about": "log₁₀ of rates in s⁻¹ over one saddle at one site, by harmonic transition-state theory. Each takes its method's energies, and r²SCAN+rVV10's quantum vibrations of the atoms that the zero-point terms cover, with those under 50 cm⁻¹ raised to that. The spread is that of the methods with dispersion. It isn't the whole error, since tunnelling, other paths, anharmonic motion and the other atoms' entropy are left out. None is given where a barrier is too low for the theory, or from a molecule that the method binds by under 3kT. They haven't been checked against measurements, and aren't rates of growth or etching.", "tables": [{"of": "From the gas over the saddle. It's for a free site and an ideal gas at 1 Torr, and holds while adsorbed molecules mostly desorb again. None is given where they would mostly fill the site.", "rates": [{"celsius": 25, "log10_per_second": {"r²SCAN+rVV10": -15.5, "CCSD(T) on a cluster": -18.6, "HSE06-D3(BJ)": -15.9, "rev-vdW-DF2": -15.2, "RPBE": -22.9, "ωB97M-V on a cluster": -16.4}, "spread_in_decades": 3.4}, {"celsius": 250, "log10_per_second": {"r²SCAN+rVV10": -7.8, "CCSD(T) on a cluster": -9.6, "HSE06-D3(BJ)": -8.0, "rev-vdW-DF2": -7.7, "RPBE": -12.1, "ωB97M-V on a cluster": -8.3}, "spread_in_decades": 1.9}, {"celsius": 600, "log10_per_second": {"r²SCAN+rVV10": -3.6, "CCSD(T) on a cluster": -4.7, "HSE06-D3(BJ)": -3.7, "rev-vdW-DF2": -3.5, "RPBE": -6.1, "ωB97M-V on a cluster": -3.9}, "spread_in_decades": 1.2}]}, {"of": "From the path's start over the saddle. The molecule can desorb instead, so this doesn't rank gases by how readily they react.", "rates": [{"celsius": 25, "log10_per_second": {"r²SCAN+rVV10": -10.1, "CCSD(T) on a cluster": -12.6, "HSE06-D3(BJ)": -10.1, "rev-vdW-DF2": -9.4, "RPBE": null, "ωB97M-V on a cluster": -10.4}, "spread_in_decades": 3.2}, {"celsius": 250, "log10_per_second": {"r²SCAN+rVV10": -1.2, "CCSD(T) on a cluster": -2.6, "HSE06-D3(BJ)": -1.2, "rev-vdW-DF2": -0.8, "RPBE": null, "ωB97M-V on a cluster": -1.4}, "spread_in_decades": 1.8}]}, {"of": "Backwards from the path's end over the saddle.", "rates": [{"celsius": 25, "log10_per_second": {"r²SCAN+rVV10": -15.7, "CCSD(T) on a cluster": -17.9, "HSE06-D3(BJ)": -13.0, "rev-vdW-DF2": -13.9, "RPBE": -16.1, "ωB97M-V on a cluster": -17.0}, "spread_in_decades": 4.9}, {"celsius": 250, "log10_per_second": {"r²SCAN+rVV10": -3.6, "CCSD(T) on a cluster": -4.8, "HSE06-D3(BJ)": -2.0, "rev-vdW-DF2": -2.6, "RPBE": -3.8, "ωB97M-V on a cluster": -4.3}, "spread_in_decades": 2.8}, {"celsius": 600, "log10_per_second": {"r²SCAN+rVV10": 2.9, "CCSD(T) on a cluster": 2.1, "HSE06-D3(BJ)": 3.8, "rev-vdW-DF2": 3.5, "RPBE": 2.7, "ωB97M-V on a cluster": 2.4}, "spread_in_decades": 1.7}]}]}, "notes": ["Where two minima follow each other on the path, the saddle between them wasn't located. They can differ in conformation or in bonding.", "A separate search over sites and conformers found no product of this equation alone that lies more than 0.05 eV below this path's."], "states": {"about": "All of these are r²SCAN+rVV10's, unless a key names another method. An atom's number is its place in the cell, and a bonded neighbour is any atom within about 1.3 times the sum of the covalent radii, which at a saddle can be a mere contact. Energies count from the surface before the step, with any arriving gas far away. An imaginary wavenumber is from DFT's curvature along a direction that the optimiser's model gave, so its size is roughly a lower limit. Stiff vibrations are the harmonic ones above 1300 cm⁻¹, of the atoms around the reacting bonds alone. A slab's gap and edges are those of the whole thin slab at its k-points, surface states and underside included, so they aren't the material's own. Those points omit Γ, so they can overstate even the slab's gap, and serve only to compare states. Where a molecule has no bound empty level, its LUMO is a state of its box. The dipole is the whole cell's, and is positive where its positive end is on top. Bader's charges are left out where their basins were doubtful, and on a slab with covalent bonds between like atoms, where their signs can mislead. Hirshfeld's are on another scale, and are usually several times smaller. ", "in_order": [{"state": "the surface before the step", "is": "a minimum", "lengths_Å": {"Si49–Si46": 2.35}, "stiff_vibrations_per_cm": [2147, 2149], "bonded_neighbours_Å": {"Si46": "Si49 2.35, Si28 2.35, Si37 2.35, Si39 2.35", "Si49": "F84 1.62, Si58 2.34, Si56 2.34, Si46 2.35"}, "hirshfeld_charges_e": {"Si46": -0.01, "Si49": 0.18}, "gap_eV": {"r²SCAN+rVV10": 2.08, "HSE06-D3(BJ)": 2.51}, "band_edges_from_the_vacuum_eV": {"r²SCAN+rVV10": {"highest_filled": -5.45, "lowest_empty": -3.37}, "HSE06-D3(BJ)": {"highest_filled": -5.69, "lowest_empty": -3.18}}, "dipole_e_Å": -0.1}, {"state": "the arriving gas", "is": "a molecule of H₂O", "lengths_Å": {"O85–H86": 0.96}, "stiff_vibrations_per_cm": [1629, 3778, 3882], "bonded_neighbours_Å": {"O85": "H86 0.96, H87 0.96", "H86": "O85 0.96"}, "hirshfeld_charges_e": {"O85": -0.31, "H86": 0.15}, "homo_lumo_gap_eV": {"r²SCAN+rVV10": 7.19, "HSE06-D3(BJ)": 7.95}}, {"state": "the path's start", "is": "a minimum", "energy_eV": -0.24, "lengths_Å": {"Si49–O85": 4.61, "Si46–H86": 5.91, "O85–H86": 0.96, "Si49–Si46": 2.35}, "stiff_vibrations_per_cm": [1638, 2146, 2149, 3739, 3849], "bonded_neighbours_Å": {"Si46": "Si49 2.35, Si28 2.35, Si39 2.35, Si37 2.35", "Si49": "F84 1.64, Si58 2.34, Si56 2.35, Si46 2.35", "O85": "H86 0.96, H87 0.97", "H86": "O85 0.96"}, "hirshfeld_charges_e": {"Si46": -0.01, "Si49": 0.17, "O85": -0.29, "H86": 0.16}, "gap_eV": {"r²SCAN+rVV10": 2.08, "HSE06-D3(BJ)": 2.51}, "dipole_e_Å": -0.04}, {"state": "intermediate 1", "is": "a minimum", "energy_eV": 0.65, "lengths_Å": {"Si49–O85": 1.99, "Si46–H86": 3.04, "O85–H86": 0.99, "Si49–Si46": 2.52}}, {"state": "the saddle", "is": "a saddle", "energy_eV": 1.03, "lengths_Å": {"Si49–O85": 1.85, "Si46–H86": 2.17, "O85–H86": 1.02, "Si49–Si46": 3.2}, "angles_deg": {"H86–O85–Si49": 99, "Si46–Si49–O85": 69, "O85–H86–Si46": 147, "Si49–Si46–H86": 44}, "stiff_vibrations_per_cm": [1405, 2124, 2126, 2803, 3624], "bonded_neighbours_Å": {"Si46": "Si28 2.35, Si37 2.37, Si39 2.37", "Si49": "F84 1.63, O85 1.85, Si58 2.33, Si56 2.33", "O85": "H87 0.97, H86 1.02, Si49 1.85", "H86": "O85 1.02"}, "hirshfeld_charges_e": {"Si46": -0.08, "Si49": 0.28, "O85": -0.12, "H86": 0.11}, "gap_eV": {"r²SCAN+rVV10": 1.98, "HSE06-D3(BJ)": 2.41}, "dipole_e_Å": 0.13}, {"state": "the path's end", "is": "a minimum", "energy_eV": -0.59, "lengths_Å": {"Si49–O85": 1.64, "Si46–H86": 1.49, "O85–H86": 2.48, "Si49–Si46": 3.91}, "stiff_vibrations_per_cm": [2139, 2141, 2178, 3804], "bonded_neighbours_Å": {"Si46": "H86 1.49, Si28 2.33, Si39 2.34, Si37 2.34", "Si49": "F84 1.61, O85 1.64, Si56 2.37, Si58 2.38", "O85": "H87 0.96, Si49 1.64", "H86": "Si46 1.49"}, "hirshfeld_charges_e": {"Si46": 0.06, "Si49": 0.32, "O85": -0.28, "H86": -0.08}, "gap_eV": {"r²SCAN+rVV10": 2.11, "HSE06-D3(BJ)": 2.55}, "dipole_e_Å": -0.17}]}, "structures": {"about": "Positions in Å of the reacting groups and the atoms that hold them, with the vacuum along +z. The minima and saddles are r²SCAN+rVV10's. The slab is periodic in its plane, so two bonded atoms may be printed a cell apart.", "the path's start": "Si28 5.76 4.08 11.04; Si37 3.84 1.35 12.95; Si39 7.69 1.35 12.95; Si46 5.76 2.70 12.95; Si49 5.76 4.10 14.84; Si56 3.84 5.43 14.87; Si58 7.69 5.43 14.87; F84 5.77 3.13 16.16; O85 5.63 0.60 17.84; H86 6.39 0.60 18.43; H87 5.68 1.45 17.39", "the saddle": "Si28 5.77 4.06 11.08; Si37 3.90 1.39 12.95; Si39 7.62 1.40 12.94; Si46 5.76 2.86 13.10; Si49 5.77 4.76 15.67; Si56 3.71 5.57 14.94; Si58 7.83 5.58 14.92; F84 5.82 5.18 17.24; O85 5.76 2.99 16.17; H86 5.85 2.56 15.25; H87 6.47 2.68 16.75", "the path's end": "Si28 5.76 4.08 10.99; Si37 3.84 1.35 12.96; Si39 7.69 1.35 12.95; Si46 5.76 2.68 12.86; Si49 5.76 4.95 16.05; Si56 3.73 5.61 15.02; Si58 7.80 5.61 15.02; F84 5.78 5.82 17.40; O85 5.67 3.37 16.49; H86 5.77 3.61 14.02; H87 6.49 2.90 16.70"}, "notes_on_the_results": {"doubts": ["Intermediate 1 lies 0.89 eV above the path's start. No path up to it was converged, so a higher saddle may lie there."]}, "run_times": ["search for the step's paths with the learned potential PET-MAD and D3(BJ) (87 atoms): 2,822 s on 16 vCPUs (AMD EPYC).", "starts for a second search with the learned potential PET-MAD and D3(BJ) (87 atoms): 342 s on 8 vCPUs (AMD EPYC).", "searches for saddles and their ends with a learned potential, and not DFT (87 atoms): 97 s on one shared H100.", "single points on a second search's paths with the learned potential PET-MAD and D3(BJ) (87 atoms): 29 s on 4 vCPUs (AMD EPYC).", "search for the lowest product with the learned potential PET-MAD and D3(BJ) (87 atoms): 328 s on 16 vCPUs (AMD EPYC).", "first guesses at the step's saddles with the learned potential PET-MAD and D3(BJ) (87 atoms): 307 s on 16 vCPUs (AMD EPYC).", "relaxations with a learned potential, and not DFT (87 atoms): 27 s on one shared H100.", "checks of the proposed structures with the learned potential PET-MAD and D3(BJ) (87 atoms): 25 s on 8 vCPUs (AMD EPYC).", "single points of a molecule or a capped cluster in HSE06-D3(BJ), ωB97M-V, r²SCAN+rVV10, in a triple-zeta basis, in PySCF, 5 runs (3 to 26 atoms): 12 to 365 s each on 8 vCPUs (AMD EPYC, Intel Xeon).", "CCSD(T) of a molecule or a capped cluster in a triple-zeta basis, with MP2 in a quadruple-zeta one, in PySCF, 4 runs (23 to 26 atoms): 847 to 1,291 s each on 16 vCPUs (AMD EPYC, Intel Xeon).", "CCSD(T) of a molecule or a capped cluster in a triple-zeta basis, with MP2 in a quadruple-zeta one, in PySCF (3 atoms): 6 s on 8 vCPUs (AMD EPYC)."]}